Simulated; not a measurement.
{"material": "Cmcm LaRh(010) on I4/m Ti₅Te₄(110)", "family": "joints between two conductors", "design": {"substrate": "Ti5Te4", "film": "LaRh", "fit": 1}, "method": "One abrupt interface between two stoichiometric slabs in vacuum, at 0 K, with the film strained to the substrate. Indices are on the axes of each space group's standard setting. Each crystal was relaxed beforehand in r²SCAN+rVV10 in VASP. The learned potential PET-MAD ranked its faces and endings, and with D3 chose the arrangement, and but for magnetic metals and some other magnets set the film's thinning and inner displacements and each slab's far face, which DFT holds as they are. r²SCAN+rVV10 in our DFT code (PAW, 480 eV, dipole correction) relaxed up to 6 Å on each side of the interface, and the same atoms of each slab alone, for up to three pairs of endings. The values are those of the pair with the highest work of separation less the cost of its two cuts, which is the potential's less what the bare slabs gain in DFT.", "check_against_measurements": {"summary": "The works were compared with published values for 30 pairs. The 6 pairs of solid elements, whose values rest on estimated surface energies, were 0.27 J/m² off (root mean square), but the 24 of a metal on a carbide, nitride or boride, mostly measured as liquid drops and then raised by 28% (the median by which the solid metals' calculated surface energies exceed their liquids' measured surface tensions), were 1.3 J/m² too high on average, and their differences hardly beat predicting none (1.15 against 1.26 J/m²). The work functions of 41 faces, nearly all of elements, were 0.31 eV off, and 0.11 eV too low on average. Works between other compounds, and the distance, are unchecked. About a fifth of the library was added after this comparison: most of its magnets, ordered alloys and semimetals, every crystal of over 24 atoms, and those with Pr, Nd or a noble gas.", "properties": {"work of separation": {"bar": "missed, with an error in a change of 1.18 J/m², against a bar of 0.45 and 1.44 for predicting no change", "least_change_taken_as_resolved": "1.45 J/m²"}, "contact potential": {"bar": "missed, with an error in a change of 0.41 eV, against a bar of 0.30 and 0.82 for predicting no change", "least_change_taken_as_resolved": "0.45 eV"}}}, "warnings": ["Nothing tests how far the two crystals would react in time, or whether this interface could be grown. Other faces, endings or oxygen contents can give very different values."], "caution": "Some of these results are doubtful; see the notes after them.", "substrate": {"formula": "Ti5Te4", "space_group": "I4/m", "lattice_lengths_A": [10.152, 10.152, 3.738], "face": "(110)", "cells_in_the_ending": 1, "outer_planes_before_relaxing": "TiTe, Te at 0.8 Å, Ti at 2.0 Å, Ti at 2.4 Å", "on_the_relaxed_bare_face": "each element's outermost atom lies at a depth of 0.0 Å for Te and 0.6 Å for Ti", "bare_work_function_eV": 3.82}, "film": {"formula": "LaRh", "space_group": "Cmcm", "lattice_lengths_A": [3.966, 11.513, 4.098], "face": "(010)", "cells_in_the_ending": 1, "outer_planes_before_relaxing": "La, Rh at 0.6 Å, Rh at 2.6 Å", "on_the_relaxed_bare_face": "each element's outermost atom lies at a depth of 0.0 Å for La and 0.6 Å for Rh", "note": "The lattice lengths are the unstrained crystal's, and the bare levels the strained film's.", "bare_work_function_eV": 2.83}, "fit": "8 cells of LaRh(010) on 5 of Ti₅Te₄(110), with [10-2] along [1-13], in 134.2 Å² and 154 atoms; the film is strained by +3.3% and −0.1% in the plane and −2.4% along its normal", "values": {"work_of_separation_J_per_m2": 1.05, "shortest_distance_across_A": 2.59, "contact_potential_eV": -0.99}, "standard_errors": {}, "definitions": {"work_of_separation_J_per_m2": "The energy to part the interface into two relaxed slabs, with the film still strained.", "shortest_distance_across_A": "The shortest distance between an atom of the substrate and one of the film.", "contact_potential_eV": "The film's work function less the substrate's, on the bare faces that join."}, "search": ["the learned potential PET-MAD, with D3's dispersion, relaxed 32 placings, and has a work of separation of 1.35 J/m² for this one", "Ti₅Te₄ ends, before relaxing and in one cell of its face, in TiTe, Te at 0.8 Å, Ti at 2.0 Å, Ti at 2.4 Å", "LaRh ends, before relaxing and in one cell of its face, in La, Rh at 0.6 Å, Rh at 2.6 Å"], "other_endings": [], "bonding": "shortest distance across 2.59 Å (Rh–Ti, the film's atom first); contacts within 1.17 times their covalent radii and 0.7 Å of both atoms' shortest: Rh–Ti 3.0 per nm² at 2.59–3.28 Å, Rh–Te 2.2 per nm² at 2.65–2.80 Å, La–Te 9.7 per nm² at 3.14–3.84 Å, La–Ti 1.5 per nm² at 3.19–3.34 Å", "structure": {"cell_A": [[5.606, 7.179, 0.0], [-13.082, 7.179, 0.0], [0.0, 0.0, 36.0]], "symbols": "Te Ti Te Ti Ti Ti Te Ti Te Te Ti Te Ti Ti Ti Te Ti Te Te Ti Te Ti Ti Ti Te Ti Te Te Ti Te Ti Ti Ti Te Ti Te Te Ti Te Ti Ti Ti Te Ti Te Te Ti Te Ti Ti Ti Te Ti Te Te Ti Te Ti Ti Ti Te Ti Te Te Ti Te Ti Ti Ti Te Ti Te Te Ti Te Ti Ti Ti Te Ti Te Te Ti Te Ti Ti Ti Te Ti Te La Rh Rh La La Rh Rh La La Rh Rh La La Rh Rh La La Rh Rh La La Rh Rh La La Rh Rh La La Rh Rh La La Rh Rh La La Rh Rh La La Rh Rh La La Rh Rh La La Rh Rh La La Rh Rh La La Rh Rh La La Rh Rh La", "substrate_atoms": 90, "positions_from_the_learned_potential_A": [[-7.48, 12.77, 6.56], [-7.48, 7.56, 7.08], [-5.61, 9.58, 7.34], [-5.61, 12.07, 8.53], [-9.34, 7.14, 9.04], [-7.47, 9.4, 9.41], [-7.48, 11.9, 10.59], [-11.21, 6.72, 11.21], [-5.61, 8.77, 11.41], [-5.61, 12.77, 13.74], [-5.61, 7.63, 13.94], [-7.47, 9.64, 14.5], [-7.39, 12.17, 15.72], [-7.45, 7.19, 16.13], [-5.57, 9.61, 16.5], [-5.57, 12.07, 17.9], [-7.52, 14.03, 18.45], [-7.44, 8.98, 18.35], [-9.35, 5.59, 6.56], [-3.74, 7.56, 7.08], [-1.87, 9.58, 7.34], [-7.47, 4.89, 8.53], [-5.61, 7.14, 9.04], [-3.74, 9.4, 9.41], [-3.74, 11.9, 10.59], [-7.48, 6.72, 11.21], [-1.87, 8.77, 11.41], [-7.48, 5.59, 13.74], [-1.87, 7.63, 13.94], [-3.7, 9.63, 14.52], [-3.77, 12.14, 15.75], [-3.88, 7.21, 16.09], [-1.84, 9.34, 16.63], [-7.46, 4.65, 17.75], [-9.05, 6.76, 18.27], [-3.88, 8.68, 18.5], [-5.61, 5.59, 6.56], [-0.0, 7.56, 7.08], [-3.74, 2.4, 7.34], [-3.74, 4.89, 8.53], [-1.87, 7.14, 9.04], [0.0, 9.4, 9.41], [-5.61, 4.72, 10.59], [-3.74, 6.72, 11.21], [1.87, 8.77, 11.41], [-3.74, 5.59, 13.74], [1.87, 7.63, 13.94], [-0.01, 9.59, 14.54], [-5.64, 4.92, 15.68], [0.08, 7.17, 16.15], [-3.84, 2.24, 16.62], [-3.79, 4.77, 17.7], [-5.75, 6.72, 18.26], [-0.02, 8.71, 18.76], [1.87, 5.59, 6.56], [-11.22, 7.56, 7.08], [-9.35, 9.58, 7.34], [3.74, 4.89, 8.53], [-7.48, 14.32, 9.04], [-11.21, 9.4, 9.41], [1.87, 4.72, 10.59], [3.74, 6.72, 11.21], [-9.34, 8.77, 11.41], [3.74, 5.59, 13.74], [-9.34, 7.63, 13.94], [1.84, 2.43, 14.51], [1.84, 4.93, 15.74], [-11.17, 7.22, 16.15], [-9.38, 9.47, 16.5], [-9.31, 11.98, 17.68], [1.9, 6.64, 18.42], [-10.98, 8.72, 18.65], [-1.87, 5.59, 6.56], [3.74, 7.56, 7.08], [-0.0, 2.4, 7.34], [0.0, 4.89, 8.53], [1.87, 7.14, 9.04], [-1.87, 2.22, 9.41], [-1.87, 4.72, 10.59], [0.0, 6.72, 11.21], [-0.0, 1.59, 11.41], [0.0, 5.59, 13.74], [0.0, 0.45, 13.94], [-1.86, 2.42, 14.63], [-1.85, 4.97, 15.71], [3.74, 7.19, 16.17], [0.12, 2.23, 16.67], [-0.04, 4.77, 17.83], [-1.97, 6.8, 17.96], [-1.91, 1.67, 18.47], [-7.76, 5.54, 29.44], [-6.81, 8.23, 28.87], [-6.82, 3.77, 26.92], [-5.9, 6.45, 26.4], [-6.71, 3.7, 24.04], [-6.06, 6.29, 22.94], [-7.57, 5.65, 20.25], [-6.72, 8.24, 21.25], [-9.62, 9.13, 29.44], [-8.68, 11.82, 28.87], [-8.69, 7.36, 26.92], [-7.76, 10.04, 26.4], [-8.81, 7.5, 24.0], [-8.01, 10.03, 23.29], [-9.94, 9.2, 21.29], [-8.8, 11.65, 20.87], [-5.89, 10.93, 29.44], [-10.55, 6.43, 28.87], [-4.96, 9.15, 26.92], [-4.03, 11.84, 26.4], [-4.79, 9.02, 23.98], [-8.71, 5.11, 22.83], [-5.52, 10.99, 22.47], [-10.7, 6.34, 21.05], [-2.15, 3.75, 29.44], [-1.21, 6.43, 28.87], [-1.22, 1.97, 26.92], [-0.29, 4.66, 26.4], [-1.18, 1.95, 24.07], [-0.13, 4.77, 23.45], [-2.13, 3.8, 21.83], [-1.09, 6.4, 21.01], [1.59, 5.54, 29.44], [2.53, 8.23, 28.87], [2.52, 3.77, 26.92], [3.45, 6.45, 26.4], [2.44, 3.77, 23.93], [3.44, 6.38, 23.38], [1.61, 5.68, 21.15], [2.55, 8.21, 21.27], [-0.28, 0.16, 29.44], [0.66, 2.84, 28.87], [-6.82, 12.74, 26.92], [-11.5, 8.25, 26.4], [-6.94, 12.8, 23.98], [-11.71, 8.31, 23.32], [5.32, 7.03, 21.13], [0.37, 2.98, 20.83], [-4.02, 7.34, 29.44], [-3.08, 10.02, 28.87], [-3.09, 5.56, 26.92], [-2.16, 8.25, 26.4], [-3.14, 5.59, 23.93], [-2.13, 8.14, 23.29], [-3.95, 7.25, 20.86], [-2.83, 10.16, 21.01], [-0.28, 9.13, 29.44], [-4.95, 4.64, 28.87], [0.65, 7.36, 26.92], [-4.03, 2.86, 26.4], [0.64, 7.33, 24.07], [-4.08, 2.82, 23.54], [-0.22, 9.19, 21.44], [-4.8, 4.63, 20.82]], "relaxed_positions_A": [[-7.48, 12.77, 6.56], [-7.48, 7.56, 7.08], [-5.61, 9.58, 7.34], [-5.61, 12.07, 8.53], [-9.34, 7.14, 9.04], [-7.47, 9.4, 9.41], [-7.48, 11.9, 10.59], [-11.21, 6.72, 11.21], [-5.61, 8.77, 11.41], [-5.61, 12.77, 13.74], [-5.61, 7.63, 13.94], [-7.47, 9.64, 14.51], [-7.38, 12.14, 15.74], [-7.45, 7.21, 16.11], [-5.6, 9.62, 16.53], [-5.6, 12.09, 17.92], [-7.69, 13.97, 18.59], [-7.48, 8.98, 18.43], [-9.35, 5.59, 6.56], [-3.74, 7.56, 7.08], [-1.87, 9.58, 7.34], [-7.47, 4.89, 8.53], [-5.61, 7.14, 9.04], [-3.74, 9.4, 9.41], [-3.74, 11.9, 10.59], [-7.48, 6.72, 11.21], [-1.87, 8.77, 11.41], [-7.48, 5.59, 13.74], [-1.87, 7.63, 13.94], [-3.71, 9.6, 14.57], [-3.83, 12.12, 15.74], [-3.88, 7.18, 16.11], [-1.81, 9.29, 16.64], [-7.47, 4.58, 17.65], [-9.01, 6.72, 18.2], [-3.89, 8.62, 18.55], [-5.61, 5.59, 6.56], [-0.0, 7.56, 7.08], [-3.74, 2.4, 7.34], [-3.74, 4.89, 8.53], [-1.87, 7.14, 9.04], [0.0, 9.4, 9.41], [-5.61, 4.72, 10.59], [-3.74, 6.72, 11.21], [1.87, 8.77, 11.41], [-3.74, 5.59, 13.74], [1.87, 7.63, 13.94], [-0.0, 9.57, 14.55], [-5.61, 4.88, 15.66], [0.14, 7.17, 16.15], [-3.83, 2.28, 16.62], [-3.8, 4.79, 17.72], [-5.85, 6.69, 18.26], [0.01, 8.68, 18.79], [1.87, 5.59, 6.56], [-11.22, 7.56, 7.08], [-9.35, 9.58, 7.34], [3.74, 4.89, 8.53], [-7.48, 14.32, 9.04], [-11.21, 9.4, 9.41], [1.87, 4.72, 10.59], [3.74, 6.72, 11.21], [-9.34, 8.77, 11.41], [3.74, 5.59, 13.74], [-9.34, 7.63, 13.94], [1.84, 2.43, 14.5], [1.85, 4.9, 15.74], [-11.22, 7.19, 16.12], [-9.39, 9.47, 16.5], [-9.3, 11.93, 17.7], [2.0, 6.7, 18.33], [-11.07, 8.62, 18.56], [-1.87, 5.59, 6.56], [3.74, 7.56, 7.08], [-0.0, 2.4, 7.34], [0.0, 4.89, 8.53], [1.87, 7.14, 9.04], [-1.87, 2.22, 9.41], [-1.87, 4.72, 10.59], [0.0, 6.72, 11.21], [0.0, 1.59, 11.41], [0.0, 5.59, 13.74], [0.0, 0.45, 13.94], [-1.86, 2.43, 14.62], [-1.85, 4.96, 15.73], [3.74, 7.18, 16.17], [0.1, 2.29, 16.62], [0.0, 4.79, 17.84], [-1.94, 6.77, 17.98], [-1.86, 1.75, 18.46], [-7.68, 5.51, 29.69], [-6.74, 8.2, 29.12], [-6.75, 3.74, 27.17], [-5.82, 6.43, 26.65], [-6.63, 3.71, 24.19], [-5.58, 6.42, 23.29], [-7.49, 5.71, 20.04], [-6.59, 8.23, 21.36], [-9.55, 9.1, 29.69], [-8.61, 11.79, 29.12], [-8.62, 7.33, 27.17], [-7.69, 10.01, 26.65], [-8.73, 7.48, 24.18], [-7.52, 10.1, 23.53], [-9.65, 9.38, 21.77], [-8.72, 11.58, 20.97], [-5.81, 10.9, 29.69], [-10.48, 6.4, 29.12], [-4.88, 9.12, 27.17], [-3.95, 11.81, 26.65], [-4.73, 9.02, 24.22], [-8.14, 5.44, 22.6], [-4.91, 11.29, 22.88], [-10.62, 6.36, 21.09], [-2.08, 3.72, 29.69], [-1.13, 6.4, 29.12], [-1.14, 1.94, 27.17], [-0.21, 4.63, 26.65], [-1.11, 1.9, 24.21], [-0.14, 4.67, 23.59], [-2.07, 3.59, 21.82], [-0.99, 6.31, 20.99], [1.66, 5.51, 29.69], [2.6, 8.2, 29.12], [2.59, 3.74, 27.17], [3.52, 6.43, 26.65], [2.53, 3.78, 24.12], [3.47, 6.4, 23.48], [1.56, 5.65, 21.4], [2.57, 8.17, 21.27], [-0.21, 0.13, 29.69], [0.74, 2.81, 29.12], [-6.75, 12.71, 27.17], [-11.43, 8.22, 26.65], [-6.88, 12.75, 24.13], [-11.58, 8.26, 23.45], [5.39, 6.98, 21.27], [0.48, 2.89, 20.94], [-3.94, 7.31, 29.69], [-3.0, 9.99, 29.12], [-3.01, 5.53, 27.17], [-2.08, 8.22, 26.65], [-2.95, 5.5, 24.12], [-2.16, 8.1, 23.36], [-3.85, 7.29, 20.97], [-2.75, 10.14, 21.09], [-0.21, 9.1, 29.69], [-4.87, 4.61, 29.12], [0.73, 7.33, 27.17], [-3.95, 2.84, 26.65], [0.65, 7.32, 24.2], [-4.03, 2.79, 23.66], [-0.2, 9.23, 21.52], [-4.77, 4.61, 20.95]], "largest_force_eV_per_A": 0.048}, "notes_on_the_results": {"warnings": ["The joined cell has rearranged, moving an atom of Rh in LaRh by 2.0 Å, and another search could end elsewhere."]}, "run_times": ["structure search with the learned potential PET-MAD and D3 (154 atoms): 377 s on 16 vCPUs (AMD EPYC).", "r²SCAN+rVV10 relaxation of a slab in our DFT code, 2 runs (90 to 154 atoms): 78 to 1,333 s each on 16 vCPUs (AMD EPYC, Intel Xeon).", "r²SCAN+rVV10 single point of a slab in our DFT code, 2 runs (90 to 154 atoms): 58 to 389 s each on 16 vCPUs (AMD EPYC).", "r²SCAN+rVV10 relaxation of a slab in our DFT code (64 atoms): 437 s on 16 vCPUs (AMD EPYC).", "r²SCAN+rVV10 single point of a slab in our DFT code (64 atoms): 291 s on 16 vCPUs (Intel Xeon)."]}